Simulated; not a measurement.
{"formula": "K3CaCd2F9", "space_group": "P-3m1", "property": "effective masses", "method": {"name": "r²SCAN without spin–orbit coupling or phonons, as the bare bands' conductivity masses, averaged over each edge's carriers at 300 K", "program": "The DFT code and BoltzTraP2 26.3.1", "known_error": "In our tests against HSE06 with spin–orbit coupling, r²SCAN's mean masses were 8% off for the electrons of 12 semiconductors and 13% off for the holes of nine, which were mostly too light."}, "notes": ["A carrier's mass is the harmonic mean over directions.", "The distance to the next band is the least at one k-point, among the states within 0.1 eV of the edge.", "The remaining notes are on the crystal's structure and ground state.", "The gap of a halide in r²SCAN is typically 25 to 35% too narrow, by our tests."], "values": {"electron_mass_mₑ": 0.56, "electron_masses_by_direction_mₑ": {"in the ab plane": 0.54, "along c": 0.61}, "electron_density_of_states_mass_mₑ": 0.55, "effective_density_of_conduction_states_at_300_K_per_cm3": 1e+19, "conduction_bottom_at": "Γ", "distance_to_the_next_conduction_band_eV": 2.65, "hole_mass_mₑ": 2.3, "hole_masses_by_direction_mₑ": {"in the ab plane": 2.2, "along c": 2.6}, "hole_density_of_states_mass_mₑ": 11, "effective_density_of_valence_states_at_300_K_per_cm3": 8.6e+20, "valence_top_at": "L", "distance_to_the_next_valence_band_eV": 0.0}, "structure": {"cell": {"a": 6.211, "c": 7.634}, "sites": [["K", "1a", 0, 0, 0], ["K", "2d", "1/3", "2/3", 0.3127], ["Ca", "1b", 0, 0, 0.5], ["Cd", "2d", "1/3", "2/3", 0.8312], ["F", "3e", 0.5, 0, 0], ["F", "6i", 0.1648, 0.8352, 0.671]], "relaxed_in": "r²SCAN", "starting_structure": "a calculated one from the Alexandria database"}, "ground_state": {"method": "r²SCAN", "program": "dft", "energy_above_hull_meV_per_atom": 27, "magnetic_order": "none"}, "notes_on_the_results": {"notes": ["The valence band comes within 0.02 eV of its top at Γ too."]}, "run_times": {"this_property": ["r²SCAN single point with band energies, 2 runs (15 atoms, 36 k-points, bands at 38 k-points): 22 to 25 s each on 4 vCPUs (Intel Xeon).", "r²SCAN single point with band energies, 4 runs (15 atoms, 36 k-points): from 24 s to 27 s (both of those: bands at 320 k-points) on 16 vCPUs (Intel Xeon), summing to 1.7 min.", "BoltzTraP2, band interpolation and Boltzmann transport (15 atoms, 3 bands, 521 irreducible k-points): 19 s on 4 vCPUs (AMD EPYC).", "Together these used 32 vCPU-minutes."]}}